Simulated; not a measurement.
{"formula": "BaCaNiGa", "space_group": "R3m", "property": "plasma frequency and Fermi velocity", "method": {"name": "r²SCAN+rVV10", "program": "The DFT code and BoltzTraP2 26.3.1", "known_error": "In our tests on 28 metals, its plasma frequencies missed the measured ones by 13% in the median and were mostly too high, most of all in the magnets Fe and FeSn, at 1.7 and 2.6 times the measured."}, "notes": ["BoltzTraP2 interpolated the bands from 1716 irreducible k-points. The sums over the Fermi surface are at 300 K, without spin–orbit coupling, averaged over magnetic domains. The plasma frequency is Drude's, unscreened. All electrons are taken to have one mean free path λ, which isn't calculated. Correlations that make electrons heavier are left out.", "These are the figures of the magnetic order that is given, and can change much with that order."], "caution": "The crystal's structure or ground state is in some doubt; see the notes after the results.", "structure": {"cell": {"a": 4.217, "c": 23.981}, "sites": [["Ba", "3a", 0, 0, 0], ["Ca", "3a", 0, 0, 0.1707], ["Ni", "3a", 0, 0, 0.4275], ["Ga", "3a", 0, 0, 0.7615]], "relaxed_in": "r²SCAN+rVV10", "starting_structure": "a calculated one from the Alexandria database"}, "values": {"plasma_frequency_eV": 2.74, "rms_fermi_velocity_1e5_m_per_s": 3.12, "resistivity_times_mean_free_path_1e-16_ohm_m2": 23.5, "lowest_plasma_frequency_eV": 1.39, "highest_plasma_frequency_eV": 3.21, "resistivity_times_mean_free_path_along_best_axis_1e-16_ohm_m2": 18.3, "resistivity_times_mean_free_path_along_worst_axis_1e-16_ohm_m2": 55.4}, "ground_state": {"method": "r²SCAN+rVV10", "program": "dft", "energy_above_hull_meV_per_atom": 90, "magnetic_order": "antiferromagnetic"}, "notes_on_the_results": {"notes": ["The plasma frequency is 3.21 eV in the ab plane and 1.39 along c, with a root mean square of 2.74. On their own k-mesh, these sums have 0.91 states per eV and atom at the Fermi level.", "The resistivity times λ is 18.3 × 10⁻¹⁶ Ω m² in the ab plane and 55.4 along c, with a harmonic mean of 23.5.", "The remaining notes are on the crystal's structure and ground state.", "Only some starts reach its moments, and DFT often gives such a metal moments that the real one lacks, so this one's may not be real.", "In its magnetic order, a distortion strains the crystal by up to 2.8% and shifts atoms by up to 0.07 Å, which is averaged out in the structure that is given."]}, "run_times": {"this_property": ["r²SCAN+rVV10 single point with band energies, 8 runs (8 atoms, 1,024 k-points, spin-polarised): from 63 s (bands at 320 k-points) to 2.1 min (bands at 858 k-points) on 16 vCPUs (AMD EPYC), summing to 14 min.", "BoltzTraP2, band interpolation and Boltzmann transport, 4 runs (8 atoms, 14 bands): from 3 s (84 irreducible k-points) to 15 s (1,716 irreducible k-points) on 4 vCPUs (Intel Xeon), summing to 29 s.", "Together these used 3.6 vCPU-hours."]}}